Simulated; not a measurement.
{"formula": "Rb2PbCdCl6", "space_group": "Fm-3m", "property": "orbital make-up of the electronic states", "method": {"name": "r²SCAN+rVV10, with Löwdin's projections of the states", "program": "our DFT code", "known_error": "In our tests on 61 crystals, our DFT code and VASP agreed within 0.05 eV on a centre and 1 point on a share nine times in ten, but another choice of orbitals often changes a share by 10 to 60% of itself, and typically moves a centre by 0.1 eV, or by 0.3 for an early metal's d and 0.7 for a metal's p."}, "notes": ["Our DFT code projects the states on free atoms' orbitals, made orthogonal by Löwdin's method, and our own script averages over energy, so counts and shares are approximate.", "A shell's centre is the mean energy of the middle 80% of its filled states, over all its element's atoms, and its marks are the means around their 10% and 90% points. Its count includes its share of the bonds, so a formally empty shell has one too.", "In our tests against measurement (in arXiv:1505.05245 and arXiv:2007.11150), r²SCAN put the d states of Zn and Cd 1.6 to 3.2 eV too high.", "Energies are from the valence-band top, and states are counted down to −17 eV. A shell may have gaps between its marks, so its centre is a mean and needn't be a level. Weight in a distant band can pull a mark far out, and the centre too.", "The shares of the highest filled and the lowest empty state are means over any states that are degenerate with them. Those within 0.3 eV can differ, since a flatter band nearby can outweigh that state.", "These states are calculated without spin–orbit coupling, which would split Pb 6p and Rb 4p.", "The remaining notes are on the crystal's structure and ground state.", "Without spin–orbit coupling, the gap in r²SCAN+rVV10 of a halide of Tl or Pb is typically about 10% too narrow.", "With spin–orbit coupling a gap in r²SCAN+rVV10 is usually too narrow, so it needn't be nearer the real one than the gap without."], "caution": "Some of these results are doubtful; see the notes after them.", "values": {"filled_shells": {"Rb 4p": {"electrons_per_atom": 6.0, "centre_eV": -10.12, "lower_mark_eV": -10.1, "upper_mark_eV": -10.1}, "Pb 6s": {"electrons_per_atom": 2.0, "centre_eV": -6.07, "lower_mark_eV": -9.1, "upper_mark_eV": -0.5}, "Pb 6p": {"electrons_per_atom": 1.3, "centre_eV": null, "lower_mark_eV": null, "upper_mark_eV": -2.2}, "Cd 4d": {"electrons_per_atom": 10.0, "centre_eV": -7.46, "lower_mark_eV": -7.8, "upper_mark_eV": -6.7}, "Cl 3p": {"electrons_per_atom": 5.7, "centre_eV": -2.2, "lower_mark_eV": -4.0, "upper_mark_eV": -1.4}}, "shares_within_0.3_eV_of_the_valence_band_top_percent": {"Cl 3p": 72, "Pb 6s": 22, "Cd 4d": 4, "the rest": 2}, "shares_within_0.3_eV_of_the_conduction_band_bottom_percent": {"Pb 6p": 45, "Cl 3p": 7, "the rest": 48}, "shares_of_the_highest_filled_state_percent": {"Cl 3p": 73, "Pb 6s": 21, "Cd 4d": 4, "the rest": 2}, "shares_of_the_lowest_empty_state_percent": {"Pb 6p": 46, "Cl 3p": 4, "the rest": 50}}, "structure": {"cell": {"a": 10.778}, "sites": [["Rb", "8c", 0.25, 0.25, 0.25], ["Pb", "4a", 0, 0, 0], ["Cd", "4b", 0.5, 0.5, 0.5], ["Cl", "24e", 0.2598, 0, 0]], "relaxed_in": "r²SCAN+rVV10", "starting_structure": "a calculated one from the Alexandria database"}, "ground_state": {"method": "r²SCAN+rVV10", "program": "our DFT code", "energy_above_hull_meV_per_atom": 56, "magnetic_order": "none"}, "notes_on_the_results": {"notes": ["Part of Pb 6p lies far down, among the s bands, which pull its lower mark down to −14.6 eV, and can pull its centre too, which comes out at −5.65 eV, so neither is given as a value.", "The highest energy at which Rb 4p holds most of the states is −10.05 eV, and the next band begins 1.90 eV above that.", "The rest of the states lies in shells that aren't named, such as most elements' outer s, or in no orbital, as between the atoms. At the conduction-band bottom it is so large that the named shells are a poor description. Most metals' empty p shells aren't projected on, so their neighbours' counts and shares take in part of that weight."]}, "run_times": {"this_property": ["Our DFT code, r²SCAN+rVV10 single point with density of states (10 atoms, 4×4×4 k-mesh, 9×9×9 k-mesh for the density of states): 5 s on 16 vCPUs (AMD EPYC)."]}}